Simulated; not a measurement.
{"formula": "SiSe2", "space_group": "P2_1/c", "property": "lattice thermal conductivity", "of": {"temperature_K": 600}, "method": {"name": "the phonons' Boltzmann equation with three-phonon, four-phonon and isotope scattering, and wave-like tunnelling between branches, on forces from r²SCAN+rVV10", "program": "The DFT code, phono3py 4.13 and FourPhonon 1.3, with our own scripts for the force constants", "known_error": "In our test of r²SCAN+rVV10 near 300 K on 14 crystals of layers or chains, and none of molecules, it was typically a factor of 1.4 from the measured value, and mostly too high."}, "notes": ["The conductivity is a mean over directions, for the perfect lattice as it is at 0 K, whether or not that survives to this temperature.", "The force constants were fitted to the forces in 118 randomly displaced supercells, with Born charges found by perturbation theory with r²SCAN.", "Across weak bonds the value is the least sure: in three layered crystals, other random supercells moved it by 11 to 24%, and the ratio of the best direction to the worst by up to 37%.", "The strongest bonds set the cubic forces' share, which says little of a loosely held atom.", "The carriers' medians are weighted by the heat that each mode carries, and that of the free path needn't be the product of the other two. These medians follow whichever modes still carry the heat, so more scattering can raise them.", "The carriers' speed along a direction is only its part that way, and the figures that name no direction are of the mean.", "Branches are counted from the lowest at each wavevector.", "The phonons' mesh has 693 wavevectors, and a listed mode's share of the heat is that of all its equivalent wavevectors together. The modes nearest Γ also stand for the longer waves that the mesh misses, so their shares, and those of the lowest frequencies, depend on the mesh. The four-phonon rates are sampled at random, so the lifetime and share of a mode that is scattered mostly that way can be far off.", "Tunnelling between branches is in the conductivity, and is left out of the shares of the heat and of the medians.", "An element's sites are numbered in the order in which the structure lists them.", "Wavevectors q are in the reciprocal axes of the conventional cell.", "The remaining notes are on the crystal's structure and ground state.", "A crystal with this formula and space group has been made, but this one began from another, predicted structure, and needn't have the same arrangement of atoms.", "The gap in r²SCAN+rVV10 is typically 20 to 30% too narrow, by our tests."], "structure": {"cell": {"a": 6.453, "b": 8.231, "c": 6.161, "beta": 102.83}, "sites": [["Si", "4e", 0.1232, 0.1351, 0.1182], ["Se", "4e", 0.236, 0.6093, 0.509], ["Se", "4e", 0.2567, 0.1354, 0.4944]], "relaxed_in": "r²SCAN+rVV10", "starting_structure": "a guess, made by putting other elements into another crystal's structure, and relaxing or resizing it with learned potentials"}, "values": {"conductivity_W_per_m_K": 1.2, "conductivity_by_axis_W_per_m_K": {"a": 0.49, "b": 1.3, "c": 2.0}, "principal_conductivities_W_per_m_K": [0.44, 1.3, 2.0], "isotopically_pure_conductivity_W_per_m_K": 1.3, "conductivity_in_100_nm_grains_W_per_m_K": 1.1, "conductivity_by_axis_within_one_100_nm_grain_W_per_m_K": {"a": 0.42, "b": 1.2, "c": 1.7}, "frequency_below_which_heat_is_carried_in_100_nm_grains_cm-1": {"50%": 40, "90%": 163}, "percent_of_heat_by_the_lowest_three_branches_in_100_nm_grains": 60, "lattice_thermal_diffusivity_mm2_per_s": 0.82, "isochoric_heat_capacity_MJ_per_m3_K": 1.51, "heat_carriers": {"median_free_path_nm": 11, "median_speed_km_per_s": 1.5, "median_lifetime_ps": 6.1, "percent_of_heat_capacity_that_carries_half_the_heat": 2.3}, "heat_carriers_along_the_best_direction": {"median_speed_km_per_s": 1.4, "median_lifetime_ps": 6.1, "percent_of_heat_capacity_that_carries_half_the_heat": 1.4}, "heat_carriers_along_the_worst_direction": {"median_speed_km_per_s": 1.0, "median_lifetime_ps": 8.8, "percent_of_heat_capacity_that_carries_half_the_heat": 0.45}, "frequency_below_which_heat_is_carried_cm-1": {"50%": 36, "90%": 150}, "percent_of_heat_by_frequency_cm-1": {"0 to 50": 64, "50 to 100": 18, "100 to 150": 8, "150 to 200": 4, "200 to 250": 0, "250 to 300": 0, "300 to 350": 0, "350 to 400": 1, "over 400": 5}, "percent_of_heat_by_branch": {"1": 26, "2": 19, "3": 20, "4": 2, "5": 2, "6": 2, "7 to 36": 28}, "modes_that_carry_the_most_heat": [{"branch": 3, "at": "q = (1/9, 0, −1/11)", "equivalent_wavevectors": 2, "frequency_cm-1": 19, "speed_km_per_s": 3.9, "lifetime_ps": 23, "percent_of_heat": 2.1}, {"branch": 3, "at": "q = (0, 0, 1/11)", "equivalent_wavevectors": 2, "frequency_cm-1": 20, "speed_km_per_s": 3.9, "lifetime_ps": 20, "percent_of_heat": 1.7}, {"branch": 3, "at": "q = (0, 1/7, 1/11)", "equivalent_wavevectors": 4, "frequency_cm-1": 27, "speed_km_per_s": 3.6, "lifetime_ps": 10, "percent_of_heat": 1.4}, {"branch": 2, "at": "q = (0, 0, 1/11)", "equivalent_wavevectors": 2, "frequency_cm-1": 12, "speed_km_per_s": 2.4, "lifetime_ps": 37, "percent_of_heat": 1.2}, {"branch": 3, "at": "q = (0, 1/7, 0)", "equivalent_wavevectors": 2, "frequency_cm-1": 15, "speed_km_per_s": 2.5, "lifetime_ps": 26, "percent_of_heat": 1.1}, {"branch": 2, "at": "q = (0, 1/7, 1/11)", "equivalent_wavevectors": 4, "frequency_cm-1": 13, "speed_km_per_s": 1.8, "lifetime_ps": 30, "percent_of_heat": 1.1}, {"branch": 3, "at": "q = (1/9, 0, 1/11)", "equivalent_wavevectors": 2, "frequency_cm-1": 23, "speed_km_per_s": 3.5, "lifetime_ps": 17, "percent_of_heat": 1.0}, {"branch": 3, "at": "q = (1/9, 1/7, −1/11)", "equivalent_wavevectors": 4, "frequency_cm-1": 28, "speed_km_per_s": 3.3, "lifetime_ps": 8.6, "percent_of_heat": 1.0}], "heat_capacity_weighted_anharmonic_linewidth_percent_of_frequency": 2.4, "cubic_forces_at_classical_thermal_displacements_percent_of_harmonic": 23, "four_phonon_percent_of_heat_carrying_phonons_scattering": 17, "tunnelling_percent_of_conductivity": 10}, "ground_state": {"method": "r²SCAN+rVV10", "program": "dft", "energy_above_hull_meV_per_atom": 0, "magnetic_order": "none"}, "notes_on_the_results": {"notes": ["The direction of the lowest principal value lies 2° from the normal to b and c.", "The conductivity would be 23% higher without four-phonon scattering, and 3% lower in the relaxation-time approximation.", "Our own correction for the longest sound waves, which phono3py's mesh samples poorly, gives 7% of the conductivity.", "The grains' walls are taken to scatter every phonon. The conductivity in grains includes 0.12 W/(m K) of tunnelling, which was calculated again with the walls' scattering added to the modes' widths. The values by axis within one grain include tunnelling.", "Tunnelling isn't calculated again for the mean values without four-phonon scattering and with one isotope of each element, but is held at 0.12 W/(m K).", "By the fitted force constants, the lowest optical mode at Γ is 54 cm⁻¹, with 90% of its kinetic energy on Se (62% on Se2 and 28% on Se1); and the lowest mode of the waves that double the cell, at q = (1/2, 0, 0), is 17 cm⁻¹, moving the atoms mostly along c, with 85% of its kinetic energy on Se (43% on Se2 and 42% on Se1) and 15% on Si. Under 40 cm⁻¹ the fit can be off by tens of cm⁻¹, and can hide a weak instability. A mode can be low because its atoms are heavy, so these shares needn't show which atom is held most loosely.", "A separate calculation of its harmonic spectrum, by frozen waves, found no imaginary mode at its own wavevectors."]}, "run_times": {"this_property": ["Drawing of randomly displaced supercells: 1 s on 4 vCPUs (AMD EPYC).", "r²SCAN+rVV10 single point, 122 runs: from 6 s (36 atoms, 6 k-points) to 42 s (60 atoms, 12 k-points) on 16 vCPUs, summing to 34 min.", "r²SCAN DFPT permittivity and Born charges with their ground state (12 atoms, 60 k-points, further k-points of its own for the field's response): 44 s on 16 vCPUs (AMD EPYC).", "phono3py and FourPhonon, phonon Boltzmann transport with three-phonon scattering and randomly sampled four-phonon processes, after a fit of force constants to given forces (12 atoms, 693 three-phonon q-points): 4.1 min on 16 vCPUs (Intel Xeon).", "Together these used 10 vCPU-hours."]}}